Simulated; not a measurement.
{"formula": "MnCu6Zn", "space_group": "C2/m", "property": "orbital make-up of the electronic states", "method": {"name": "r²SCAN, with Löwdin's projections of the states", "program": "our DFT code", "known_error": "In our tests on 61 crystals, our DFT code and VASP agreed within 0.05 eV on a centre and 1 point on a share nine times in ten, but another choice of orbitals often changes a share by 10 to 60% of itself, and typically moves a centre by 0.1 eV, or by 0.3 for an early metal's d and 0.7 for a metal's p."}, "notes": ["Our DFT code projects the states on free atoms' orbitals, made orthogonal by Löwdin's method, and our own script averages over energy, so counts and shares are approximate.", "A shell's centre is the mean energy of the middle 80% of its filled states, over all its element's atoms, and its marks are the means around their 10% and 90% points. Its count includes its share of the bonds, so a formally empty shell has one too.", "In our tests against measurement (in arXiv:1505.05245 and arXiv:2007.11150), r²SCAN put the d states of Zn and Cd 1.6 to 3.2 eV too high.", "Energies are from the Fermi level, and states are counted down to −12 eV, or −17 for Zn 3d. A shell may have gaps between its marks, so its centre is a mean and needn't be a level. Weight in a distant band can pull a mark far out, and the centre too.", "Densities of states are of both spins, and are converged to about 5%, except beside narrow peaks and in dips. Those at the Fermi level are averaged over about 0.1 eV, so beside a steep edge they take in its tail.", "The remaining notes are on the crystal's structure and ground state.", "r²SCAN can give a metal moments that are too large, or that the real one lacks, and can choose the wrong order."], "caution": "Some of these results are doubtful; see the notes after them.", "structure": {"cell": {"a": 8.165, "b": 3.638, "c": 7.268, "beta": 116.55}, "sites": [["Mn", "2a", 0, 0, 0], ["Cu", "4i", 0.2505, 0, 0.3768], ["Cu", "4i", 0.2505, 0, 0.8739], ["Cu", "4i", 0.4991, 0, 0.2521], ["Zn", "2c", 0, 0, 0.5]], "relaxed_in": "r²SCAN", "starting_structure": "a calculated one from the Alexandria database"}, "values": {"filled_shells": {"Mn 3d": {"electrons_per_atom": 5.6, "centre_eV": -3.25, "lower_mark_eV": -5.0, "upper_mark_eV": -1.4}, "Cu 3d": {"electrons_per_atom": 9.8, "centre_eV": -3.24, "lower_mark_eV": -4.6, "upper_mark_eV": -2.1}, "Zn 3d": {"electrons_per_atom": 10.0, "centre_eV": -7.7, "lower_mark_eV": -7.9, "upper_mark_eV": -7.0}}, "states_at_the_fermi_level_per_eV_per_atom": 0.28, "mean_states_per_eV_per_atom_in_ranges_from_the_fermi_level": {"−1.5 to 0 eV": 0.35, "−0.3 to 0 eV": 0.29, "0 to 0.3 eV": 0.28, "0 to 1.5 eV": 0.35}, "shares_at_the_fermi_level_percent": {"Cu 3d": 20, "Mn 3d": 17, "the rest": 62}, "states_at_the_fermi_level_per_eV_per_atom_of_its_element": {"Mn 3d": 0.37, "Cu 3d": 0.074, "Zn 3d": 0.007}}, "ground_state": {"method": "r²SCAN", "program": "our DFT code", "energy_above_hull_meV_per_atom": 9, "magnetic_order": "antiferromagnetic"}, "notes_on_the_results": {"notes": ["Within 1.5 eV of the Fermi level the density of states, per eV and atom and averaged over about 0.1 eV, is highest (0.48) at +1.20 eV. Within 1.5 eV of the Fermi level it is lowest (0.28) at the Fermi level.", "The rest of the states lies in shells that aren't named, such as most elements' outer s, or in no orbital, as between the atoms. At the Fermi level it is so large that the named shells are a poor description. Most metals' empty p shells aren't projected on, so their neighbours' counts and shares take in part of that weight."]}, "run_times": {"this_property": ["Our DFT code, r²SCAN single point with density of states (16 atoms, 363 k-points, 2,000-point k-mesh for the density of states, spin-polarised): 3.1 min on 16 vCPUs (AMD EPYC)."]}}